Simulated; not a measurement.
{"formula": "Ba3GaSn2O9", "space_group": "P-3m1", "property": "electric field gradients and quadrupole couplings", "method": {"name": "r²SCAN", "program": "dft", "known_error": "In our tests on 74 crystals, none a known magnet or with a U, 83 quadrupole couplings lay typically 10% from the measured ones, but small ones can be far off, and in four salts with nearly degenerate d orbitals Fe's Mössbauer splittings were mostly 1.6 to 3 times too large."}, "notes": ["The gradients are for atoms at rest. Vzz is the tensor's principal value of largest size. A coupling is the size of eQVzz/h, for the isotope's tabulated quadrupole moment Q (Stone, IAEA, INDC(NDS)-0833, 2021). A site's number counts its element's sites in the structure's order.", "Spin–orbit coupling is left out, which can move the gradients at and beside Sn. In our tests it moved some heavy elements' by next to nothing, and Bi's in Bi₂Se₃ by over half.", "The gradients are those of the magnetic state, whose order, uneven filling of the orbitals or slight distortion can give a site a gradient or an asymmetry that the structure's symmetry forbids. Where it makes a site's atoms differ, the largest is given. An NQR line leaves out the hyperfine field of that order, which would split it.", "The remaining notes are on the crystal's structure and ground state.", "r²SCAN can give a metal moments that are too large, or that the real one lacks, and can choose the wrong order."], "caution": "Some of these results are doubtful; see the notes after them.", "structure": {"cell": {"a": 5.784, "c": 7.102}, "sites": [["Ba", "1a", 0, 0, 0], ["Ba", "2d", "1/3", "2/3", 0.3375], ["Ga", "1b", 0, 0, 0.5], ["Sn", "2d", "1/3", "2/3", 0.8294], ["O", "3e", 0.5, 0, 0], ["O", "6i", 0.1639, 0.8361, 0.6633]], "relaxed_in": "r²SCAN", "starting_structure": "a calculated one from the Alexandria database"}, "values": {"sites": {"Ba1": {"Vzz_1e21_V_per_m2": -1.63, "asymmetry": 0.0, "isotope": "137Ba", "quadrupole_coupling_size_MHz": 9.27, "highest_NQR_line_MHz": 4.64}, "Ba2": {"Vzz_1e21_V_per_m2": 0.92, "asymmetry": 0.0, "isotope": "137Ba", "quadrupole_coupling_size_MHz": 5.23, "highest_NQR_line_MHz": 2.62}, "Ga": {"Vzz_1e21_V_per_m2": 0.06, "asymmetry": 0.0, "Vzz_axis": "along c", "isotope": "69Ga", "quadrupole_coupling_size_MHz": 0.247, "highest_NQR_line_MHz": 0.123}, "Sn": {"Vzz_1e21_V_per_m2": -0.15, "asymmetry": 0.0}, "O1": {"Vzz_1e21_V_per_m2": 9.52, "asymmetry": 0.01, "isotope": "17O", "quadrupole_coupling_size_MHz": 5.89, "highest_NQR_line_MHz": 1.77}, "O2": {"Vzz_1e21_V_per_m2": 7.84, "asymmetry": 0.03, "isotope": "17O", "quadrupole_coupling_size_MHz": 4.85, "highest_NQR_line_MHz": 1.45}}}, "ground_state": {"method": "r²SCAN", "program": "dft", "energy_above_hull_meV_per_atom": 78, "magnetic_order": "ferromagnetic", "kind_of_order_is_decided_in_this_method": false}, "notes_on_the_results": {"notes": ["By Löwdin's projections, Ga's p orbital along the axis of Vzz holds 0.45 electrons, and the two across it 0.45 each on average. These counts move charge from anions to cations, so they compare only between sites with like neighbours, and to about 0.03 electron. In our tests an imbalance of under 0.2 electron followed the gradient poorly.", "At Ba1, Ba2, Sn, O1 and O2, a coarser mesh of k-points may change the gradient by up to a quarter, or by 0.04 × 10²¹ V/m² where it is small.", "The remaining notes are on the crystal's structure and ground state.", "The magnetic order is undecided, since a rougher run with opposed spins, which are slight within the atomic spheres, ended near or below parallel spins and wasn't followed up.", "The ground state's Fermi level lies about 0.2 eV below a gap of about 1.9 eV, with 1 hole between them for every 15 atoms. The crystal's carriers and moments are those of holes in its anions' p bands. A functional without exact exchange spreads such holes too far, and so can a hybrid on the same symmetric structure. A real crystal would probably trap them, on single anions or in bonds between two, and not be a magnetic metal."]}, "run_times": {"this_property": ["r²SCAN single point with electric field gradients, 2 runs (15 atoms, spin-polarised): 30 s (525 k-points) and 39 s (972 k-points) on 16 vCPUs (AMD EPYC).", "r²SCAN single point (15 atoms, 525 k-points, spin-polarised): 29 s on 16 vCPUs (AMD EPYC).", "Together these used 26 vCPU-minutes."]}}